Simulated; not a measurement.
{"formula": "BaNb4O6", "space_group": "P4/mmm", "property": "plasma frequency and Fermi velocity", "method": {"name": "r²SCAN", "program": "The DFT code and BoltzTraP2 26.3.1", "known_error": "In our tests on 28 metals, its plasma frequencies missed the measured ones by 13% in the median and were mostly too high, most of all in the magnets Fe and FeSn, at 1.7 and 2.6 times the measured."}, "notes": ["BoltzTraP2 interpolated the bands from 354 irreducible k-points. The sums over the Fermi surface are at 300 K, without spin–orbit coupling. The plasma frequency is Drude's, unscreened. All electrons are taken to have one mean free path λ, which isn't calculated. Correlations that make electrons heavier are left out."], "values": {"plasma_frequency_eV": 3.25, "rms_fermi_velocity_1e5_m_per_s": 5.1, "resistivity_times_mean_free_path_1e-16_ohm_m2": 24.5, "lowest_plasma_frequency_eV": 2.92, "highest_plasma_frequency_eV": 3.4, "resistivity_times_mean_free_path_along_best_axis_1e-16_ohm_m2": 23.7, "resistivity_times_mean_free_path_along_worst_axis_1e-16_ohm_m2": 26.5}, "structure": {"cell": {"a": 4.192, "c": 8.215}, "sites": [["Ba", "1a", 0, 0, 0], ["Nb", "2e", 0, 0.5, 0.5], ["Nb", "2h", 0.5, 0.5, 0.2536], ["O", "1b", 0, 0, 0.5], ["O", "1c", 0.5, 0.5, 0], ["O", "4i", 0, 0.5, 0.243]], "relaxed_in": "r²SCAN", "starting_structure": "a calculated one from the Materials Project"}, "ground_state": {"method": "r²SCAN", "program": "dft", "energy_above_hull_meV_per_atom": 0, "magnetic_order": "none"}, "notes_on_the_results": {"notes": ["The plasma frequency is 3.40 eV in the ab plane and 2.92 along c, with a root mean square of 3.25.", "The resistivity times λ is 23.7 × 10⁻¹⁶ Ω m² in the ab plane and 26.5 along c, with a harmonic mean of 24.5."]}, "run_times": {"this_property": ["r²SCAN single point with band energies (11 atoms, 294 k-points, bands at 60 k-points): 8 s on 4 vCPUs (AMD EPYC).", "r²SCAN single point with band energies, 4 runs (11 atoms, 294 k-points): from 10 s (bands at 147 k-points) to 20 s (bands at 320 k-points) on 16 vCPUs, summing to 65 s.", "BoltzTraP2, band interpolation and Boltzmann transport, 3 runs (11 atoms, 5 bands): from 3 s (147 irreducible k-points) to 5 s (354 irreducible k-points) on 4 vCPUs (AMD EPYC), summing to 12 s.", "Together these used 19 vCPU-minutes."]}}